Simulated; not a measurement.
{"formula": "CuPtIrS4", "space_group": "Imma", "property": "orbital make-up of the electronic states", "method": {"name": "r²SCAN, with Löwdin's projections of the states", "program": "our DFT code", "known_error": "In our tests on 61 crystals, our DFT code and VASP agreed within 0.05 eV on a centre and 1 point on a share nine times in ten, but another choice of orbitals often changes a share by 10 to 60% of itself, and typically moves a centre by 0.1 eV, or by 0.3 for an early metal's d and 0.7 for a metal's p."}, "notes": ["Our DFT code projects the states on free atoms' orbitals, made orthogonal by Löwdin's method, and our own script averages over energy, so counts and shares are approximate.", "A shell's centre is the mean energy of the middle 80% of its filled states, over all its element's atoms, and its marks are the means around their 10% and 90% points. Its count includes its share of the bonds, so a formally empty shell has one too.", "Energies are from the valence-band top, and states are counted down to −12 eV, or −17 for S 3p. A shell may have gaps between its marks, so its centre is a mean and needn't be a level. Weight in a distant band can pull a mark far out, and the centre too.", "The shares of the highest filled and the lowest empty state are means over any states that are degenerate with them. Those within 0.3 eV can differ, since a flatter band nearby can outweigh that state.", "The rest of the states lies in shells that aren't named, such as most elements' outer s, or in no orbital, as between the atoms. Most metals' empty p shells aren't projected on, so their neighbours' counts and shares take in part of that weight.", "These states are calculated without spin–orbit coupling, which would split Ir 5d and Pt 5d.", "The remaining notes are on the crystal's structure and ground state.", "r²SCAN puts Cu's and Ag's filled d levels too high, so such a compound's gap is typically 0.6 to 1.1 eV too narrow, and can close."], "structure": {"cell": {"a": 7.013, "b": 7.018, "c": 9.905}, "sites": [["Cu", "4e", 0, 0.25, 0.6224], ["Pt", "4c", 0.25, 0.25, 0.25], ["Ir", "4a", 0, 0, 0], ["S", "8h", 0, 0.0183, 0.2387], ["S", "8i", 0.2273, 0.25, 0.0086]], "relaxed_in": "r²SCAN", "starting_structure": "a calculated one from the Alexandria database"}, "values": {"filled_shells": {"Cu 3d": {"electrons_per_atom": 9.7, "centre_eV": -2.23, "lower_mark_eV": -3.8, "upper_mark_eV": -1.1}, "Pt 5d": {"electrons_per_atom": 8.3, "centre_eV": -4.53, "lower_mark_eV": -6.8, "upper_mark_eV": -2.2}, "Ir 5d": {"electrons_per_atom": 7.6, "centre_eV": -2.97, "lower_mark_eV": -6.2, "upper_mark_eV": -0.7}, "S 3p": {"electrons_per_atom": 4.5, "centre_eV": -4.47, "lower_mark_eV": -7.0, "upper_mark_eV": -1.1}}, "shares_within_0.3_eV_of_the_valence_band_top_percent": {"S 3p": 46, "Ir 5d": 34, "Cu 3d": 13, "Pt 5d": 4, "the rest": 3}, "shares_within_0.3_eV_of_the_conduction_band_bottom_percent": {"S 3p": 43, "Pt 5d": 31, "Cu 3d": 7, "Ir 5d": 4, "the rest": 14}, "shares_of_the_highest_filled_state_percent": {"Ir 5d": 53, "S 3p": 39, "Cu 3d": 6, "the rest": 2}, "shares_of_the_lowest_empty_state_percent": {"Pt 5d": 38, "S 3p": 34, "Cu 3d": 7, "the rest": 21}}, "ground_state": {"method": "r²SCAN", "program": "our DFT code", "energy_above_hull_meV_per_atom": 0, "magnetic_order": "none"}, "run_times": {"this_property": ["Our DFT code, r²SCAN single point with density of states (14 atoms, 6×6×6 k-mesh, 11×11×11 k-mesh for the density of states): 32 s on 16 vCPUs (AMD EPYC)."]}}